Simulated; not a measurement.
{"formula": "Cu6SnWS8", "space_group": "F-43m", "property": "point defect", "of": {"defect": "Al on Sn's site"}, "method": {"name": "r²SCAN supercell at one k-point, searched from several starting structures in PBEsol, corrected for its size, and set against HSE06's band edges", "program": "VASP 6.6.1, with our DFT code for the band edges and the permittivity, and pydefect 0.10.1 for the correction", "known_error": "Twenty-four acceptors' levels were 0.26 eV from measured ones on average, and mostly too deep; formation energies were 0.5 eV off for Schottky and Frenkel pairs, nearly all in halides, and a like calculation of neutral oxygen vacancies was 0.8 eV off."}, "notes": ["Charges from +1 to −1 were calculated, in a supercell of 64 atoms whose images lie 10.8 Å apart. There, at one mean-value k-point, away from Γ, VASP relaxed seven defect structures with PBEsol, and then, with r²SCAN, the best at each charge that the defect held. A relaxation stops, often at its first step in the second functional, once it is predicted to gain under 4 meV more in the first or 8 meV in the second, and that gain is counted. One that runs out of steps may have up to 50 meV left. The size correction (after Kumagai and Oba) uses a static permittivity of 8.4.", "Only the nearest neighbours are listed, so longer bonds may be left out.", "The remaining notes are on the crystal's structure and ground state.", "r²SCAN puts Cu's and Ag's filled d levels too high, so such a compound's gap is typically 0.6 to 1.1 eV too narrow, and can close."], "caution": "Some of these results are doubtful; see the notes after them.", "values": {"host_band_gap_eV": 1.6, "stable_charges": [0, -1], "further_charges_may_be_stable": true, "transition_levels": [{"charges": "0/-1", "above_valence_band_eV": null, "below_conduction_band_eV": null}], "formation_energy_with_fermi_level_at_valence_band_top_eV": {"0": null, "-1": 0.62}, "formation_energy_with_fermi_level_in_mid_gap_eV": -0.18, "growth_for_these_energies": {"favours_the_defect": "most", "chemical_potentials_from_elements_at_0_K_eV": {"Al": -2.75, "Sn": -1.44}, "in_equilibrium_with": ["solid Cu₃S₂ (structure by analogy)", "solid WS₂ from the Materials Project", "solid Cu₃AlS₄ from our own calculations"]}}, "structure": {"cell": {"a": 10.808}, "sites": [["Cu", "24f", 0.2515, 0, 0], ["Sn", "4c", 0.25, 0.25, 0.25], ["W", "4a", 0, 0, 0], ["S", "16e", 0.3803, 0.3803, 0.3803], ["S", "16e", 0.8795, 0.8795, 0.8795]], "relaxed_in": "r²SCAN", "starting_structure": "a calculated one from the Materials Cloud three-dimensional crystals database, as copied in the data set Massive Atomic Diversity"}, "ground_state": {"method": "r²SCAN", "program": "our DFT code", "energy_above_hull_meV_per_atom": 0, "magnetic_order": "none"}, "notes_on_the_results": {"notes": ["Aligned by the mean electrostatic potential, HSE06's valence-band top lies 0.66 eV below r²SCAN's, and its conduction-band bottom 0.14 eV above r²SCAN's, whose gap is 0.80 eV with the supercell's settings. These values leave out spin–orbit coupling, which narrows the ground state's gap by 0.03 eV. Unless it is said below, a deep level stays put while those edges move, so its depth changes by that edge's shift.", "The level (0/−1) isn't settled: at a charge of 0, no state was found that holds its hole, but with a calculated band mass of 1.6 free-electron masses that would be bound too tightly for a hydrogen-like model. It isn't known whether the defect can turn positive.", "At a charge of −1, it has 4 S at 2.27 Å, where Sn had 4 S at 2.44 Å.", "These further numbers aren't settled. With a calculated band mass of 1.6 free-electron masses, a hydrogen-like model would bind the hole at a charge of 0 by roughly 0.31 eV, though it doesn't hold for so tight an orbit.", "These numbers aren't settled, and are only for information. With the Fermi level at the valence-band top, the formation energy came out at 0.37 eV or less at a charge of 0. A bound isn't a run's energy, but that of the next charge with a weakly bound carrier added.", "With the Fermi level less than 0.99 eV below the conduction-band bottom its energy is below zero, so it would form until it had pushed the Fermi level back.", "The remaining notes are on the crystal's structure and ground state.", "Learned potentials relaxed some other structures of this formula and put them higher, and DFT didn't calculate them, so one may still be lower."]}, "run_times": {"this_property": ["Our DFT code, r²SCAN single point (16 atoms, 3×3×3 k-mesh): 11 s on 4 vCPUs (AMD EPYC).", "Our DFT code, HSE06 single point (16 atoms, 4×4×4 k-mesh): 38 s on 16 vCPUs (AMD EPYC).", "Our DFT code, r²SCAN single point with band energies (16 atoms, 4×4×4 k-mesh, bands at 4 k-points): 13 s on 4 vCPUs (AMD EPYC).", "Our DFT code, r²SCAN DFPT Γ-point phonons, permittivity and Born charges with their ground state (16 atoms, 5×5×5 k-mesh, further k-points of its own for the field's response): 98 s on 16 vCPUs (AMD EPYC).", "pydefect, finite-size charge corrections, 6 runs: 2 to 3 s each on 4 vCPUs (AMD EPYC), summing to 14 s.", "Its runs, timed or not, include those on the perfect crystal, and any on an element, but not those behind its hull of competing phases."]}}